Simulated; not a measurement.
{"formula": "Bi4Au3O12", "space_group": "Im-3", "property": "plasma frequency and Fermi velocity", "method": {"name": "r²SCAN", "program": "The DFT code and BoltzTraP2 26.3.1", "known_error": "In our tests on 28 metals, its plasma frequencies missed the measured ones by 13% in the median and were mostly too high, most of all in the magnets Fe and FeSn, at 1.7 and 2.6 times the measured."}, "notes": ["BoltzTraP2 interpolated the bands from 45 irreducible k-points. The sums over the Fermi surface are at 300 K, without spin–orbit coupling. The plasma frequency is Drude's, unscreened. All electrons are taken to have one mean free path λ, which isn't calculated. Correlations that make electrons heavier are left out."], "structure": {"cell": {"a": 8.281}, "sites": [["Bi", "8c", 0.25, 0.25, 0.25], ["Au", "6b", 0, 0.5, 0.5], ["O", "24g", 0, 0.1686, 0.3271]], "relaxed_in": "r²SCAN", "starting_structure": "a calculated one from the Alexandria database"}, "values": {"plasma_frequency_eV": 2.29, "rms_fermi_velocity_1e5_m_per_s": 4.57, "resistivity_times_mean_free_path_1e-16_ohm_m2": 43.1}, "ground_state": {"method": "r²SCAN", "program": "dft", "energy_above_hull_meV_per_atom": 23, "magnetic_order": "none"}, "notes_on_the_results": {"notes": ["On their own k-mesh, these sums have 0.14 states per eV and atom at the Fermi level."]}, "run_times": {"this_property": ["r²SCAN single point with band energies, 3 runs (19 atoms, 6×6×6 k-mesh): from 8 s (bands at 45 k-points) to 25 s (bands at 320 k-points) on 16 vCPUs (AMD EPYC), summing to 42 s.", "BoltzTraP2, band interpolation and Boltzmann transport, 2 runs (19 atoms, 3 bands): 2 s (23 irreducible k-points) and 2 s (45 irreducible k-points) on 4 vCPUs (Intel Xeon).", "Together these used 11 vCPU-minutes."]}}